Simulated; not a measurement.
{"formula": "RbPt(SO4)2", "space_group": "P-1", "property": "magnetic ground state among collinear orders", "method": {"name": "r²SCAN", "program": "dft", "known_error": "On insulators without a U in our tests, it told rightly whether a magnet has a net moment or is an antiferromagnet in 124 of 135, missed measured ordered moments by 0.4 μB on average, and gave an order to 9 of 22 that really have none. Its competing phases and elements may have used any of our builds. Put on one zero, their energies agreed within 0.13 meV per atom in nine of ten, but about one magnetic run in fifty ended in another state."}, "notes": ["The moments are spins alone, and a site's is that within a sphere whose radius is about 0.4 of its atom's shortest bond.", "A label such as O1 counts that element's sites, in the structure's order.", "The values with spin–orbit coupling rest on a further run, with no atom moved and the spins started along c. All the others leave it out.", "With spin–orbit coupling a gap in r²SCAN is usually too narrow, so it needn't be nearer the real one than the gap without.", "The magnetic orders were compared without spin–orbit coupling, which is strong on Pt, and can change which is lowest."], "caution": "Some of these results are doubtful; see the notes after them.", "values": {"magnetic_order": "antiferromagnetic", "kind_of_order_is_decided_in_this_method": true, "net_moment_μB_per_formula_unit": 0.0, "site_moments_μB": {"Pt": [0.36, -0.36], "O1": [0.06, -0.06], "O2": [0.07, -0.07]}, "with_spin_orbit": {"sizes_of_spin_moments_μB": {"Pt": 0.31}}, "without_it_on_the_same_k_points": {"sizes_of_spin_moments_μB": {"Pt": 0.36}}, "list_of_orders": [{"order": "the ground state's order (spins opposed in all of the Pt–Pt pairs at 4.18 Å, none at 5.06 Å and all at 8.88 Å)", "energy_meV_per_magnetic_atom": -2.0}, {"order": "spins opposed in all of the Pt–Pt pairs at 4.18 Å, none at 5.06 Å and none at 8.88 Å", "energy_meV_per_magnetic_atom": -1.9}, {"order": "spins opposed in all of the Pt–Pt pairs at 4.18 Å, all at 5.06 Å and all at 8.88 Å", "energy_meV_per_magnetic_atom": -1.9}, {"order": "spins opposed in all of the Pt–Pt pairs at 4.18 Å, all at 5.06 Å and none at 8.88 Å", "energy_meV_per_magnetic_atom": -1.9}, {"order": "parallel spins", "energy_meV_per_magnetic_atom": 0}]}, "structure": {"cell": {"a": 4.185, "b": 5.059, "c": 8.877, "alpha": 78.02, "beta": 89.15, "gamma": 75.52}, "sites": [["Rb", "1a", 0, 0, 0], ["Pt", "1g", 0, 0.5, 0.5], ["S", "2i", 0.4572, 0.6153, 0.7372], ["O", "2i", 0.2111, 0.7301, 0.5975], ["O", "2i", 0.2428, 0.5903, 0.3142], ["O", "2i", 0.3224, 0.4496, 0.8617], ["O", "2i", 0.4498, 0.1474, 0.2295]], "relaxed_in": "r²SCAN", "starting_structure": "a calculated one from the Alexandria database"}, "ground_state": {"method": "r²SCAN", "program": "dft", "energy_above_hull_meV_per_atom": 7}, "notes_on_the_results": {"notes": ["By their coarse meshes of k-points, the list's energies can be several meV off.", "Spins are opposed in all of the Pt–Pt pairs at 4.18 Å and in none at 5.06 Å. The spins form alternating (1 0 −1) layers, 3.7 Å apart.", "This is the lowest state found from nine collinear starts. The list's distances and energies, per Pt, are from rougher runs with fewer k-points, on the structure relaxed from parallel spins. With the full k-points, and relaxed only where that promised a gain, this state lies 2.0 meV per Pt below parallel spins. Relaxing this order promised next to no gain, so its structure is the one to which the parallel start relaxed. The list leaves out further states, from −0.1 up.", "Without a U, the gap in r²SCAN of a compound with moments on an open d shell can be several times too narrow."]}}